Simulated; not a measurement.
{"formula": "Mg2SnCl6", "space_group": "P-31m", "property": "Bader charges", "method": {"name": "r²SCAN+rVV10, with Bader's analysis of the density", "program": "our DFT code", "known_error": "In our tests on over 100 crystals, our DFT code's and VASP's mean charges of an element differed by 0.01 e in the median, and by about 0.3 e at most, in perchlorates, where our DFT code's match a calculation with all the electrons."}, "notes": ["A Bader charge is not an oxidation state: in a salt it's usually smaller, and in an alloy it also counts how the atoms share the space.", "Our own script averages the atoms' charges, and gives any maximum of the density on a bond between two like atoms of a non-metal or metalloid to those atoms.", "The values leave out spin–orbit coupling.", "The remaining notes are on the crystal's structure and ground state.", "The gap of a halide in r²SCAN+rVV10 is typically 25 to 35% too narrow, by our tests.", "With spin–orbit coupling a gap in r²SCAN+rVV10 is usually too narrow, so it needn't be nearer the real one than the gap without."], "values": {"mean_charges_e": {"Mg": 1.74, "Sn": 1.4, "Cl": -0.81}, "mean_basin_volumes_Å3": {"Mg": 5.5, "Sn": 22.4, "Cl": 30.8}}, "structure": {"cell": {"a": 6.443, "c": 6.072}, "sites": [["Mg", "2c", "1/3", "2/3", 0], ["Sn", "1b", 0, 0, 0.5], ["Cl", "6k", 0.3625, 0, 0.2319]], "relaxed_in": "r²SCAN+rVV10", "starting_structure": "a calculated one from the Alexandria database"}, "ground_state": {"method": "r²SCAN+rVV10", "program": "our DFT code", "energy_above_hull_meV_per_atom": 28, "magnetic_order": "none"}, "run_times": {"this_property": ["Our DFT code, r²SCAN+rVV10 single point with Bader charges (9 atoms, 6×6×6 k-mesh): 21 s on 4 vCPUs (Intel Xeon)."]}}